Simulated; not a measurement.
{"formula": "Sr2FeOsO6", "space_group": "Fm-3m", "property": "quasiparticle band gap", "method": {"name": "G₀W₀ from r²SCAN, without phonons or spin–orbit coupling", "program": "VASP 6.6.1", "known_error": "In our tests on 16 magnetic insulators of 3d metals, G₀W₀ from r²SCAN missed the measured gap, mostly an optical one, by 0.35 eV on average and by 1.1 at worst, and was usually too narrow, but in one more, which r²SCAN leaves nearly without a gap, it was 2.3 eV too narrow."}, "notes": ["The remaining notes are on the crystal's structure and ground state.", "A real form can lie above another if it is made at high pressure or temperature. DFT can also misrank two forms, as r²SCAN puts rutile above anatase, and hcp Co above bcc.", "The magnetic orders were compared without spin–orbit coupling, which is strong on Os, and can change which is lowest.", "r²SCAN+U can choose the wrong magnetic order, or give one to a crystal that really has none."], "caution": "The crystal's structure or ground state is in some doubt; see the notes after the results.", "structure": {"cell": {"a": 7.88}, "sites": [["Sr", "8c", 0.25, 0.25, 0.25], ["Fe", "4a", 0, 0, 0], ["Os", "4b", 0.5, 0.5, 0.5], ["O", "24e", 0.2531, 0, 0]], "relaxed_in": "r²SCAN+U (U = 2.5 eV on Fe)", "starting_structure": "a calculated one from the Materials Project"}, "values": {"band_gap_eV": null}, "ground_state": {"method": "r²SCAN+U", "program": "our DFT code", "energy_above_hull_meV_per_atom": 8, "band_gap_eV": 0.65, "band_gap_with_spin_orbit_eV": 0.59, "magnetic_order": "antiferromagnetic"}, "notes_on_the_results": {"notes": ["G₀W₀ gives no result, since VASP's run in r²SCAN ended with no gap, and so would screen the crystal as a metal.", "The remaining notes are on the crystal's structure and ground state.", "The crystal lies 8 meV per atom above another structure of this formula, one from our own calculations in space group I4/m.", "In its magnetic order, a distortion strains the crystal by up to 0.8%, which is averaged out in the structure that is given.", "The crystal has moments on Os, which has no U, and in our tests on such compounds the gap in r²SCAN+U was typically a third of HSE06's."]}, "run_times": {"this_property": ["VASP, ground state for G₀W₀, unfinished (20 atoms, 2 k-points): 3.2 min on 16 vCPUs (AMD EPYC)."]}}